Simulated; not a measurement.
{"formula": "ZrTaRu2Si2", "space_group": "Pm", "property": "electric field gradients and quadrupole couplings", "method": {"name": "r²SCAN", "program": "dft", "known_error": "In our tests on 74 crystals, 83 quadrupole couplings of various elements lay typically 10% from the measured ones, and within 25% four times in five, though small ones can be far off."}, "notes": ["Spin–orbit coupling is left out, which can move the gradients at and beside Ta. In our tests it moved some heavy elements' by next to nothing, and Bi's in Bi₂Se₃ by over half."], "caution": "Some of these results are doubtful; see the notes after them.", "structure": {"cell": {"a": 6.509, "b": 3.767, "c": 11.162, "beta": 90.34}, "sites": [["Zr", "1a", 0, 0, 0], ["Zr", "1a", 0.0007, 0, 0.5787], ["Zr", "1a", 0.4988, 0, 0.4988], ["Ta", "1a", 0.3637, 0, 0.7929], ["Ta", "1a", 0.5015, 0, 0.0808], ["Ta", "1a", 0.8591, 0, 0.2876], ["Ru", "1b", 0.0369, 0.5, 0.7924], ["Ru", "1b", 0.1634, 0.5, 0.1659], ["Ru", "1b", 0.1639, 0.5, 0.4107], ["Ru", "1b", 0.5323, 0.5, 0.2855], ["Ru", "1b", 0.6626, 0.5, 0.914], ["Ru", "1b", 0.6654, 0.5, 0.668], ["Si", "1a", 0.277, 0, 0.2852], ["Si", "1a", 0.7777, 0, 0.7891], ["Si", "1b", 0.2922, 0.5, 0.6278], ["Si", "1b", 0.2961, 0.5, 0.9581], ["Si", "1b", 0.7851, 0.5, 0.124], ["Si", "1b", 0.7893, 0.5, 0.4513]], "relaxed_in": "r²SCAN", "starting_structure": "a calculated one from the Materials Project"}, "values": {"sites": null}, "ground_state": {"method": "r²SCAN", "program": "dft", "energy_above_hull_meV_per_atom": 26, "magnetic_order": "none"}, "notes_on_the_results": {"notes": ["The gradients are for atoms at rest. Vzz is the tensor's principal value of largest size, in 10²¹ V/m², and η its asymmetry. C_Q is the size of eQVzz/h, for ¹⁰¹Ru, which has spin 5/2 and Q = +460 mb (Stone, IAEA, INDC(NDS)-0833, 2021). A site's number counts its element's sites in the structure's order. None is given as a value, since a gradient at Ru didn't settle.", "At Ru1, Vzz = −1.40 at 47° to its shortest bond (to Si) and η = 0.81, so ¹⁰¹Ru has C_Q = 15.6 MHz and its highest NQR line at 4.26 MHz.", "At Ru2, Vzz = +3.15 at 87° to its shortest bond (to Si) and η = 0.90, so ¹⁰¹Ru has C_Q = 35.0 MHz and its highest NQR line at 9.42 MHz.", "At Ru3, Vzz = −2.56 at 50° to its shortest bond (to Si) and η = 0.09, so ¹⁰¹Ru has C_Q = 28.5 MHz and its highest NQR line at 8.52 MHz. A coarser mesh of k-points changes it by 9%.", "The gradient at Ru4 didn't settle, since its Vzz of about +0.11 changes by 0.18 on a coarser mesh of k-points.", "The gradient at Ru5 didn't settle, since its Vzz of about +0.42 changes by 0.23 on a coarser mesh of k-points.", "At Ru6, Vzz = −2.26 at 51° to its shortest bond (to Si) and η = 0.09, so ¹⁰¹Ru has C_Q = 25.2 MHz and its highest NQR line at 7.53 MHz.", "By Löwdin's projections, Ru2's d orbitals hold 7.42 electrons, and dxy + dx²−y² − (dxz + dyz)/2 − dz² is +0.10, with z along the axis of Vzz; Ru3's d orbitals hold 7.42 electrons, and dxy + dx²−y² − (dxz + dyz)/2 − dz² is +0.14, with z along the axis of Vzz; Ru6's d orbitals hold 7.43 electrons, and dxy + dx²−y² − (dxz + dyz)/2 − dz² is +0.13, with z along the axis of Vzz. These counts move charge from anions to cations, so they compare only between sites with like neighbours, and to about 0.03 electron. A positive imbalance makes Vzz more positive, but uneven p orbitals, which aren't counted, often outweigh it.", "Vzz at other sites: Zr1 +3.61, Zr2 −2.85 (with η = 0.90, so of unsure sign), Zr3 +2.71 (with η = 0.91, so of unsure sign), Ta1 −7.36, Ta2 −6.66, Ta3 −6.23, Si1 −2.89, Si2 −2.93, Si3 −0.40 (with η = 0.87, so of unsure sign), Si4 −0.47, Si5 −0.30, Si6 +0.32.", "At another element's site that isn't called unsure, a coarser mesh of k-points may change the gradient by up to a quarter, or by 0.04 × 10²¹ V/m² where it is small."]}, "run_times": {"this_property": ["r²SCAN single point with electric field gradients, 2 runs (18 atoms): 31 s (336 k-points) and 69 s (672 k-points) on 16 vCPUs (AMD EPYC).", "r²SCAN single point (18 atoms, 336 k-points): 47 s on 16 vCPUs (AMD EPYC).", "Together these used 39 vCPU-minutes."]}}